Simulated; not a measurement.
{"material": "amorphous Ga₀.₆Zr₀.₄O₁.₂₄N₀.₃₁ on Si", "family": "amorphous insulators on silicon, germanium and other cubic channels", "design": {"channel": "Si", "host": "Ga", "guest": "Zr", "share": 0.4, "nitrogen": 0.2}, "what": "one cell of amorphous Ga₀.₆Zr₀.₄O₁.₂₄N₀.₃₁", "formula": "Ga27Zr18N13O57", "method": "Quenched from the melt with the learned potential PET-MAD, which also gave the vibrations, and relaxed with its cell in r²SCAN (our DFT code). The gap with vibrations is from one snapshot, so its difference from the gap at rest is noisy. A gap is at Γ. It passes over one filled level for every 20 anions, and up to as many empty ones that are spread over fewer than ten atoms. The optical permittivity is from r²SCAN in VASP.", "check_against_measurements": {"summary": "This method failed its check, against internal photoemission from one group on 12 channels and photoemission from seven groups on silicon. Between channels, a change in the insulator's conduction edge over the channel's valence edge was 0.68 eV off (root mean square), where 0.5 was allowed and predicting no change gives 0.70. A change of insulator was 0.69 eV off for electrons, against 0.64, and 0.87 for holes, against 0.92. Without silica, both were about twice as far off as predicting no change. Against internal photoemission, the conduction edges of insulators other than silica lay 0.5 eV too low on silicon, on average, and 0.5 eV too high on germanium. Barriers for holes were 0.7 eV too high on average, and Al₂O₃'s and HfO₂'s on silicon 0.9 to 2.3 eV too high. Nine of the alloy channels weren't compared, SiGe among them. The channel's gap, which the barrier for electrons subtracts, is unchecked, as are the density, the permittivity and the bonds.", "properties": {}}, "caveats": ["By our own rule, a cell is partly crystallised if its cations' strongest Bragg peak is over half a perfect crystal's. Glassy ones have 0.15 to 0.4 of it, and some lie between.", "The hybrid's gaps of these glasses can miss those of real films by about 2 eV either way. Silica's is 9.9 eV against a measured 8.9 (Afanas'ev and Stesmans, 2000)."], "quench_ps": 14.7, "partly_crystallised": false, "density_g_cm3": 5.4, "optical_permittivity_zz": 4.478, "gap_ev": {"r2scan": 3.16, "hse06": 4.096, "dielectric_dependent_pbe0": 4.601, "dielectric_dependent_pbe0_with_vibrations": 4.315}, "cations": {"Ga": {"anions_around": 4.259, "median_bond_angstrom": 1.909}, "Zr": {"anions_around": 6.778, "median_bond_angstrom": 2.159}}, "largest_force_left_ev_angstrom": 0.047, "structure_from_learned_potential": {"lattice_angstrom": [[11.259, 0.0, 0.0], [0.0, 11.259, 0.0], [0.0, 0.0, 11.259]], "sites_fractional": [["N", 0.8562, 0.9052, 0.9809], ["Zr", 0.5223, 0.1182, 0.2077], ["Zr", 0.1344, 0.368, 0.8456], ["O", 0.6096, 0.3484, 0.9443], ["O", 0.7592, 0.4302, 0.1044], ["N", 0.1313, 0.2621, 0.0554], ["O", 0.4829, 0.8169, 0.4409], ["Ga", 0.0222, 0.9324, 0.3224], ["O", 0.6326, 0.4336, 0.3174], ["O", 0.1287, 0.9929, 0.0426], ["N", 0.6037, 0.3732, 0.5672], ["O", 0.8297, 0.8782, 0.5321], ["O", 0.577, 0.6468, 0.6084], ["O", 0.0913, 0.5131, 0.4577], ["O", 0.0755, 0.0791, 0.2746], ["Zr", 0.4562, 0.0197, 0.5047], ["Zr", 0.5135, 0.6857, 0.7793], ["O", 0.1092, 0.8193, 0.2453], ["O", 0.2023, 0.8258, 0.8337], ["Zr", 0.4458, 0.4306, 0.949], ["Ga", 0.4501, 0.3238, 0.5339], ["Ga", 0.9765, 0.8613, 0.6092], ["Zr", 0.4354, 0.4014, 0.2716], ["Zr", 0.6773, 0.5748, 0.2128], ["Ga", 0.8212, 0.783, 0.3913], ["O", 0.6958, 0.6969, 0.8429], ["Ga", 0.8361, 0.824, 0.1257], ["Ga", 0.9258, 0.5128, 0.4799], ["Ga", 0.1963, 0.3863, 0.446], ["O", 0.4661, 0.5896, 0.3063], ["N", 0.3399, 0.3956, 0.7913], ["O", 0.2545, 0.722, 0.468], ["O", 0.9879, 0.3329, 0.7722], ["O", 0.3123, 0.1528, 0.217], ["N", 0.1361, 0.5455, 0.7501], ["Ga", 0.7926, 0.0647, 0.9938], ["O", 0.9982, 0.0679, 0.8354], ["O", 0.4654, 0.2598, 0.3767], ["O", 0.5648, 0.5589, 0.0727], ["Zr", 0.6855, 0.5, 0.6543], ["O", 0.168, 0.4964, 0.9813], ["Ga", 0.9563, 0.2327, 0.4691], ["N", 0.912, 0.5537, 0.9099], ["O", 0.1162, 0.9591, 0.6456], ["Ga", 0.0366, 0.142, 0.1206], ["N", 0.8679, 0.9, 0.2749], ["N", 0.8594, 0.3656, 0.4515], ["O", 0.7543, 0.4087, 0.7886], ["Zr", 0.693, 0.2928, 0.4198], ["Ga", 0.1251, 0.1268, 0.616], ["Ga", 0.9659, 0.6015, 0.7582], ["Ga", 0.2158, 0.1357, 0.3471], ["O", 0.432, 0.0286, 0.0746], ["O", 0.3864, 0.6214, 0.9269], ["O", 0.0761, 0.7361, 0.0031], ["Zr", 0.7457, 0.0438, 0.5798], ["O", 0.621, 0.1179, 0.4758], ["Ga", 0.5837, 0.9877, 0.7863], ["Ga", 0.8017, 0.8208, 0.8377], ["O", 0.6551, 0.9735, 0.2222], ["O", 0.6783, 0.727, 0.3341], ["O", 0.6489, 0.1265, 0.0488], ["Zr", 0.3687, 0.2095, 0.7768], ["N", 0.8157, 0.6614, 0.1205], ["O", 0.5831, 0.9594, 0.6222], ["Ga", 0.2882, 0.5041, 0.6718], ["Ga", 0.9656, 0.6009, 0.0621], ["O", 0.8396, 0.1195, 0.4168], ["O", 0.3528, 0.9114, 0.6297], ["O", 0.8656, 0.5662, 0.626], ["O", 0.7564, 0.1904, 0.6798], ["O", 0.5107, 0.2998, 0.1476], ["Zr", 0.3962, 0.6471, 0.1338], ["O", 0.5214, 0.7875, 0.1493], ["Ga", 0.2202, 0.8773, 0.5297], ["O", 0.5633, 0.521, 0.8141], ["Zr", 0.4289, 0.6599, 0.4867], ["O", 0.06, 0.8428, 0.462], ["O", 0.3142, 0.7988, 0.0532], ["Zr", 0.0407, 0.9125, 0.8779], ["O", 0.9585, 0.1343, 0.6094], ["O", 0.5463, 0.1478, 0.8031], ["O", 0.1897, 0.2182, 0.7345], ["Zr", 0.1197, 0.6582, 0.3426], ["N", 0.4863, 0.868, 0.8585], ["Ga", 0.3319, 0.9131, 0.7904], ["O", 0.8804, 0.1144, 0.1312], ["N", 0.1318, 0.2292, 0.4679], ["Ga", 0.6773, 0.2559, 0.8179], ["O", 0.265, 0.016, 0.4488], ["Ga", 0.7906, 0.0609, 0.2665], ["O", 0.923, 0.6536, 0.3882], ["O", 0.362, 0.6557, 0.68], ["O", 0.0532, 0.5349, 0.1879], ["O", 0.8106, 0.1981, 0.9018], ["O", 0.692, 0.2062, 0.2534], ["Ga", 0.5659, 0.854, 0.2977], ["Ga", 0.6744, 0.2881, 0.0954], ["Zr", 0.279, 0.1301, 0.0388], ["Ga", 0.4609, 0.8801, 0.0247], ["O", 0.746, 0.965, 0.7742], ["Ga", 0.9094, 0.192, 0.7653], ["O", 0.2439, 0.3848, 0.2868], ["N", 0.3368, 0.4504, 0.5175], ["Zr", 0.7355, 0.5207, 0.9385], ["O", 0.3533, 0.4656, 0.1098], ["O", 0.3032, 0.0574, 0.8631], ["O", 0.2527, 0.6465, 0.2312], ["Zr", 0.2081, 0.6474, 0.8879], ["Ga", 0.1664, 0.839, 0.0995], ["O", 0.4009, 0.1773, 0.5982], ["N", 0.9528, 0.7836, 0.7567], ["Ga", 0.1682, 0.419, 0.1363], ["O", 0.4663, 0.9988, 0.3276], ["O", 0.3681, 0.2591, 0.9611]]}, "structure_after_r2scan": {"lattice_angstrom": [[11.447, -0.133, 0.118], [-0.133, 11.043, -0.195], [0.118, -0.195, 11.243]], "sites_fractional": [["N", 0.8589, 0.9017, 0.9726], ["Zr", 0.5189, 0.1184, 0.2248], ["Zr", 0.1328, 0.3611, 0.8484], ["O", 0.6142, 0.3444, 0.9443], ["O", 0.7585, 0.4241, 0.1021], ["N", 0.1351, 0.2646, 0.0536], ["O", 0.4873, 0.8177, 0.4433], ["Ga", 0.0175, 0.9338, 0.3192], ["O", 0.6333, 0.4356, 0.3212], ["O", 0.1294, 0.998, 0.0402], ["N", 0.6056, 0.3769, 0.5664], ["O", 0.8286, 0.875, 0.5266], ["O", 0.562, 0.6437, 0.6134], ["O", 0.089, 0.5248, 0.4586], ["O", 0.0711, 0.0843, 0.2764], ["Zr", 0.456, 0.0223, 0.5092], ["Zr", 0.5112, 0.6804, 0.7889], ["O", 0.1048, 0.8213, 0.2373], ["O", 0.2081, 0.8259, 0.8374], ["Zr", 0.4537, 0.4288, 0.9529], ["Ga", 0.4525, 0.3314, 0.5329], ["Ga", 0.9706, 0.8548, 0.6031], ["Zr", 0.4325, 0.4022, 0.2708], ["Zr", 0.6821, 0.5685, 0.2118], ["Ga", 0.8189, 0.7827, 0.3805], ["O", 0.6996, 0.6873, 0.835], ["Ga", 0.8439, 0.82, 0.1142], ["Ga", 0.9252, 0.5159, 0.4764], ["Ga", 0.195, 0.3998, 0.4474], ["O", 0.4595, 0.5904, 0.3125], ["N", 0.3368, 0.3961, 0.7973], ["O", 0.2545, 0.7254, 0.4749], ["O", 0.9926, 0.3289, 0.7653], ["O", 0.3048, 0.1586, 0.2234], ["N", 0.136, 0.5392, 0.7517], ["Ga", 0.7998, 0.0629, 0.9876], ["O", 0.9988, 0.0719, 0.8406], ["O", 0.4616, 0.2607, 0.3751], ["O", 0.5645, 0.555, 0.0801], ["Zr", 0.6864, 0.5068, 0.6579], ["O", 0.1674, 0.501, 0.9834], ["Ga", 0.9564, 0.2317, 0.473], ["N", 0.9153, 0.5456, 0.9074], ["O", 0.109, 0.9468, 0.659], ["Ga", 0.0397, 0.1415, 0.1188], ["N", 0.8667, 0.9004, 0.2661], ["N", 0.8619, 0.3634, 0.4487], ["O", 0.7547, 0.4088, 0.7825], ["Zr", 0.6965, 0.2943, 0.4191], ["Ga", 0.1341, 0.1228, 0.6037], ["Ga", 0.9704, 0.5936, 0.7568], ["Ga", 0.208, 0.1437, 0.3521], ["O", 0.4317, 0.0357, 0.0834], ["O", 0.3929, 0.6212, 0.9383], ["O", 0.0781, 0.7346, 0.9955], ["Zr", 0.7415, 0.039, 0.5717], ["O", 0.6168, 0.1178, 0.472], ["Ga", 0.5882, 0.9871, 0.7859], ["Ga", 0.8041, 0.817, 0.8296], ["O", 0.6463, 0.9809, 0.2469], ["O", 0.6768, 0.7256, 0.3279], ["O", 0.6543, 0.1118, 0.0469], ["Zr", 0.368, 0.2077, 0.7767], ["N", 0.8199, 0.6549, 0.1142], ["O", 0.581, 0.9595, 0.6201], ["Ga", 0.2876, 0.4999, 0.6767], ["Ga", 0.9735, 0.5976, 0.057], ["O", 0.8345, 0.1196, 0.4157], ["O", 0.35, 0.9187, 0.6314], ["O", 0.8659, 0.5665, 0.6259], ["O", 0.7642, 0.1876, 0.6719], ["O", 0.5113, 0.2948, 0.1486], ["Zr", 0.3952, 0.6509, 0.1365], ["O", 0.52, 0.793, 0.1478], ["Ga", 0.2142, 0.8776, 0.5396], ["O", 0.5625, 0.5138, 0.8163], ["Zr", 0.4226, 0.6602, 0.4892], ["O", 0.0586, 0.8438, 0.4561], ["O", 0.3141, 0.8027, 0.0567], ["Zr", 0.0475, 0.9126, 0.863], ["O", 0.9673, 0.1217, 0.602], ["O", 0.5473, 0.1489, 0.7962], ["O", 0.1935, 0.2088, 0.7337], ["Zr", 0.1156, 0.6639, 0.3383], ["N", 0.4892, 0.8688, 0.8606], ["Ga", 0.3393, 0.9092, 0.7928], ["O", 0.8836, 0.1163, 0.1278], ["N", 0.1276, 0.244, 0.4703], ["Ga", 0.6814, 0.2539, 0.8117], ["O", 0.2392, 0.0343, 0.4748], ["Ga", 0.7908, 0.0625, 0.2617], ["O", 0.9169, 0.6527, 0.3826], ["O", 0.3519, 0.6599, 0.7077], ["O", 0.0551, 0.5391, 0.189], ["O", 0.8097, 0.1965, 0.8941], ["O", 0.6918, 0.2079, 0.2508], ["Ga", 0.5635, 0.8495, 0.3008], ["Ga", 0.6718, 0.2784, 0.0907], ["Zr", 0.2833, 0.1344, 0.0436], ["Ga", 0.4603, 0.8863, 0.0272], ["O", 0.7463, 0.9595, 0.7666], ["Ga", 0.913, 0.1847, 0.7592], ["O", 0.2444, 0.3958, 0.2885], ["N", 0.3397, 0.458, 0.5186], ["Zr", 0.742, 0.5173, 0.9406], ["O", 0.3535, 0.4639, 0.1109], ["O", 0.3075, 0.056, 0.8679], ["O", 0.2547, 0.6527, 0.236], ["Zr", 0.2184, 0.6455, 0.8845], ["Ga", 0.165, 0.8435, 0.092], ["O", 0.4042, 0.1846, 0.598], ["N", 0.9521, 0.7787, 0.7506], ["Ga", 0.1722, 0.4232, 0.1365], ["O", 0.442, 0.9979, 0.3339], ["O", 0.3749, 0.2592, 0.9613]]}, "run_times": ["r²SCAN and HSE06 on the channel's crystal in our DFT code (8 atoms): 26 s on 16 vCPUs (Intel Xeon).", "melt, quench and vibrations of the glass with PET-MAD, 6 runs (115 atoms): 1,080 to 1,860 s each on 4 vCPUs (Intel Xeon).", "r²SCAN relaxation of the glass in our DFT code, 6 runs (115 atoms): 143 to 589 s each on 16 vCPUs (AMD EPYC, Intel Xeon).", "levels of the glass in our DFT code, once with HSE06 and twice with dielectric-dependent PBE0, 6 runs (115 atoms): 314 to 599 s each on 16 vCPUs (AMD EPYC, Intel Xeon).", "melt and quench of the insulator on the channel with PET-MAD, 10 runs (230 atoms): 1,176 to 1,352 s each on 16 vCPUs (AMD EPYC, Intel Xeon).", "r²SCAN relaxation of the stack in our DFT code, 10 runs (230 atoms): 109 to 415 s each on 16 vCPUs (AMD EPYC, Intel Xeon)."]}